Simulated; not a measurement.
{"formula": "Pd4Pt4Sb", "space_group": "I4/mmm", "property": "electric field gradients and quadrupole couplings", "method": {"name": "r²SCAN", "program": "our DFT code", "known_error": "These runs use's own PAW data, which differ from the ground state's."}, "notes": ["The gradients are for atoms at rest. Vzz is the tensor's principal value of largest size. A coupling is the size of eQVzz/h, for the isotope's tabulated quadrupole moment Q (Stone, IAEA, INDC(NDS)-0833, 2021).", "Spin–orbit coupling is left out, which can move the gradients at and beside Pt and Sb. In our tests it moved some heavy elements' by next to nothing, and Bi's in Bi₂Se₃ by over half.", "We haven't compared a gradient at Pt with measurement, so the known error doesn't cover it."], "caution": "Some of these results are doubtful; see the notes after them.", "structure": {"cell": {"a": 8.358, "c": 4.001}, "sites": [["Pd", "8h", 0.3339, 0.3339, 0], ["Pt", "8i", 0.334, 0, 0], ["Sb", "2a", 0, 0, 0]], "relaxed_in": "r²SCAN", "starting_structure": "a calculated one from the Alexandria database"}, "values": {"sites": {"Pd": {"Vzz_1e21_V_per_m2": -3.26, "asymmetry": 0.29, "isotope": "105Pd", "quadrupole_coupling_size_MHz": 52.0, "highest_NQR_line_MHz": 15.3}, "Pt": {"Vzz_1e21_V_per_m2": 6.85, "asymmetry": 0.14, "Vzz_axis": "at right angles to c (along its bonds to Pt and Sb)"}, "Sb": {"Vzz_1e21_V_per_m2": 2.48, "asymmetry": 0.0, "isotope": "121Sb", "quadrupole_coupling_size_MHz": 32.5, "highest_NQR_line_MHz": 9.76}}}, "ground_state": {"method": "r²SCAN", "program": "our DFT code", "energy_above_hull_meV_per_atom": 6, "magnetic_order": "none"}, "notes_on_the_results": {"notes": ["Among the atoms of Pt, Vzz lies along 2 different directions.", "By Löwdin's projections in our DFT code, Pt's d orbitals hold 9.02 electrons, and dxy + dx²−y² − (dxz + dyz)/2 − dz² is +0.03, with z along the axis of Vzz. These counts move charge from anions to cations, so they compare only between sites with like neighbours, and to about 0.03 electron. A positive imbalance makes Vzz more positive, but uneven p orbitals, which aren't counted, often outweigh it.", "The gradient at Pd and Pt is what is left of large parts that cancel. In our repeats of gradients over 0.3 × 10²¹ V/m² that passed our other checks, our DFT code's and VASP's sizes differed by over a quarter at 3 of 36 sites of Pd.", "At Pd and Sb, a coarser mesh of k-points may change the gradient by up to a quarter, or by 0.04 × 10²¹ V/m² where it is small."]}, "run_times": {"this_property": ["Our DFT code, r²SCAN single point with electric field gradients (9 atoms, 2,880 k-points): 84 s on 4 vCPUs (Intel Xeon).", "Our DFT code, r²SCAN single point with electric field gradients on a coarser k-mesh as a check (9 atoms, 1,440 k-points): 52 s on 4 vCPUs (Intel Xeon).", "Our DFT code, r²SCAN single point (9 atoms, 648 k-points): 27 s on 4 vCPUs (AMD EPYC).", "Together these used 11 vCPU-minutes."]}}